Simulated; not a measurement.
{"formula": "BaAg8S5", "space_group": "P2_1/m", "property": "relaxed structure and formation energy", "method": {"name": "r²SCAN", "program": "dft", "known_error": "On compounds other than oxides and halides in our tests, it missed measured formation enthalpies by 0.06 eV per atom and volumes by 1.6% on average. Its competing phases and elements may have used any of our builds. Put on one zero, their energies agreed within 0.13 meV per atom in nine of ten, but about one magnetic run in fifty ended in another state."}, "notes": ["A learned potential took the relaxation's first steps, and DFT finished it. No distortion of lower symmetry was looked for, except any that an order of spins or orbitals brings, so the crystal may be unstable against one.", "The hull is built from a list of measured and predicted phases of these elements, in the same method. Most of those were relaxed by a learned potential and then loosely by DFT, which in a few left the potential's cell as it was.", "In our tests the cohesive energies of 22 transition metals missed by 0.4 eV per atom on average, and a compound carries its elements' errors in proportion.", "A label such as Ag1 counts that element's sites, in the structure's order.", "The formation energy is relative to fcc Ag, bcc Ba and orthorhombic S₈.", "Our list of phases has no other structure of this formula, so none was compared.", "r²SCAN puts Cu's and Ag's filled d levels too high, so such a compound's gap is typically 0.6 to 1.1 eV too narrow, and can close."], "values": {"formation_energy_eV_per_atom": -0.473, "energy_above_hull_meV_per_atom": 0, "cohesive_energy_eV_per_atom": 3.31, "band_gap_eV": 0.84, "gap_is_direct": false, "least_direct_gap_eV": 1.23, "density_g_per_cm3": 6.58, "volume_Å3_per_atom": 20.92, "magnetic_order": "none", "dimensions_of_bonding": 3, "is_polar": false, "nearest_neighbours_Å": {"Ag–S": 2.43, "Ba–S": 3.16}, "neighbours": {"Ag1": "2 S at 2.47 Å (180° apart) and 8 Ag at 2.83 to 3.14 Å", "Ag2": "6 S (2 at 2.53, 2 at 3.11 and 2 at 3.13 Å, the nearest two 180° apart) and 4 Ag (2 at 3.11 and 2 at 3.27 Å) [AgS₆ octahedron, uneven bonds, angles 79 to 101°]", "Ag3": "4 S (1 at 2.53, 2 at 2.67 and 1 at 3.01 Å) and 5 Ag at 3.02 to 3.14 Å", "Ag4": "4 S (3 at 2.53 to 2.80 and 1 at 3.26 Å) and 7 Ag at 2.97 to 3.30 Å", "Ag5": "3 S (1 at 2.46, 1 at 2.48 and 1 at 3.04 Å, the nearest two 151° apart) and 5 Ag at 2.93 to 3.17 Å", "Ag6 and Ag8": "2 S at 2.43 to 2.46 Å (150 to 169° apart) and 6 Ag at 2.90 to 3.17 Å", "Ag7": "4 S at 2.54 to 2.86 Å and 5 Ag at 2.83 to 3.30 Å", "Ag9": "4 S (2 at 2.46 to 2.50 and 2 at 3.14 to 3.22 Å, the nearest two 152° apart) and 6 Ag at 2.90 to 3.22 Å", "Ba1": "8 S at 3.16 to 3.42 Å", "Ba2": "8 S at 3.22 to 3.39 Å", "S1": "6 Ag (2 at 2.45, 2 at 2.86 and 2 at 3.01 Å, the nearest two 77° apart) and 2 Ba at 3.16 and 3.38 Å", "S2 and S6": "4 Ag at 2.43 to 2.77 Å and 2 Ba at 3.22 to 3.27 Å", "S3": "7 Ag at 2.44 to 3.22 Å and 1 Ba at 3.39 Å", "S4": "6 Ag (5 at 2.47 to 2.67 and 1 at 3.13 Å) and 1 Ba at 3.42 Å", "S5": "5 Ag (3 at 2.46 to 2.53 and 2 at 3.14 to 3.26 Å) and 2 Ba at 3.28 and 3.37 Å"}, "shortest_distances_of_other_pairs_Å": {"Ag–Ba": 3.65}, "lowest_mixture_of_other_formulas": [{"formula": "Ag2S", "space_group": "Cmcm", "share_of_atoms": 0.643, "formation_energy_eV_per_atom": -0.125, "structure_is_from": "the Materials Project"}, {"formula": "BaAg2S2", "space_group": "R-3", "share_of_atoms": 0.357, "formation_energy_eV_per_atom": -1.079, "structure_is_from": "our own calculations"}], "energy_above_that_mixture_meV_per_atom": -8}, "measured": ["Measured at an unlisted temperature: a = 7.672 Å, b = 17.666 Å, c = 8.937 Å and β = 107.89° (Check et al., Journal of Solid State Chemistry, 1999; COD 1509978). The relaxed volume is 1.6% larger. In the measured cell, the relaxed fractional coordinates put every atom within 0.17 Å of its measured place.", "Measured: volume 20.58 Å³/atom (diffraction)."], "structure": {"cell": {"a": 7.863, "b": 17.432, "c": 9.006, "beta": 108.35}, "sites": [["Ag", "2a", 0, 0, 0], ["Ag", "2d", 0.5, 0, 0.5], ["Ag", "4f", 0.0654, 0.1614, 0.8733], ["Ag", "4f", 0.0628, 0.0047, 0.3525], ["Ag", "4f", 0.1115, 0.1608, 0.543], ["Ag", "4f", 0.1228, 0.1627, 0.221], ["Ag", "4f", 0.2464, 0.5979, 0.9219], ["Ag", "4f", 0.3141, 0.0477, 0.7859], ["Ag", "4f", 0.3691, 0.0479, 0.15], ["Ba", "2e", 0.5707, 0.25, 0.7499], ["Ba", "2e", 0.6079, 0.25, 0.2899], ["S", "2e", 0.8868, 0.25, 0.0708], ["S", "2e", 0.9155, 0.25, 0.6247], ["S", "4f", 0.2195, 0.5707, 0.638], ["S", "4f", 0.2279, 0.5736, 0.2015], ["S", "4f", 0.3756, 0.135, 0.4569], ["S", "4f", 0.404, 0.1512, 0.975]], "relaxed_in": "r²SCAN", "before_relaxation": {"source": "a measured one from the Crystallography Open Database", "space_group": "P2_1/m", "cell": {"a": 7.672, "b": 17.666, "c": 8.937, "beta": 107.89}, "sites": [["Ag", "2a", 0, 0, 0], ["Ag", "2d", 0.5, 0, 0.5], ["Ag", "4f", 0.0446, 0.1634, 0.8682], ["Ag", "4f", 0.068, 0.0057, 0.3565], ["Ag", "4f", 0.0889, 0.16, 0.5388], ["Ag", "4f", 0.1121, 0.1654, 0.2209], ["Ag", "4f", 0.2634, 0.5967, 0.9296], ["Ag", "4f", 0.3176, 0.0504, 0.7817], ["Ag", "4f", 0.3735, 0.054, 0.1616], ["Ba", "2e", 0.5534, 0.25, 0.7478], ["Ba", "2e", 0.5959, 0.25, 0.2852], ["S", "2e", 0.8729, 0.25, 0.0683], ["S", "2e", 0.8937, 0.25, 0.619], ["S", "4f", 0.2262, 0.5703, 0.6442], ["S", "4f", 0.2381, 0.5701, 0.2033], ["S", "4f", 0.3652, 0.1356, 0.4579], ["S", "4f", 0.3843, 0.1528, 0.9713]]}}, "notes_on_the_results": {"notes": ["Through its 2 to 6 S, each Ag shares faces with 0 to 4 Ag and 0 to 2 Ba, edges with 0 to 3 Ag and 0 to 4 Ba, and corners with 9 to 18 Ag (Ag–S–Ag 60 to 164°) and 0 to 5 Ba. Through its 8 S, Ba1 shares faces with 4 Ag and 2 Ba, edges with 2 Ag, and corners with 24 Ag. Through its 8 S, Ba2 shares faces with 4 Ag and 2 Ba, edges with 4 Ag, and corners with 22 Ag.", "The BaAg₂S₂ in the mixture lies 27 meV per atom below a measured form, which is in space group P-3m1 (COD 1509711).", "The relaxed crystal is itself among the listed phases, one from the Materials Project, and the Materials Project or the COD lists a sample in its space group.", "No moments survive from a start with parallel spins.", "The band gap is indirect, from the zone-boundary point k = (0, 0, 0.5) to Γ. The least direct gap lies at Γ. Here k is in the reciprocal axes of the conventional cell."]}, "run_times": {"relaxation_and_ground_state": ["The learned potential PET-MAD, first guess at the structure, which DFT may not use (56 atoms): 19 s on 4 vCPUs (Intel Xeon).", "r²SCAN single point (56 atoms, 8 k-points, spin-polarised): 36 s on 16 vCPUs (AMD EPYC).", "r²SCAN single point (56 atoms, 40 k-points): 4 s on one H100 GPU.", "r²SCAN relaxation (56 atoms, 8 k-points, 6 steps): 82 s on 16 vCPUs (Intel Xeon).", "r²SCAN single point with band energies (56 atoms, 20 k-points, bands at 54 k-points): 5 s on one H100 GPU.", "r²SCAN single point with band energies (56 atoms, 20 k-points, bands at 20 k-points): 43 s on 16 vCPUs (AMD EPYC).", "r²SCAN single point with band energies (56 atoms, 20 k-points, bands at 10 k-points): 85 s on 4 vCPUs (AMD EPYC 9R45).", "Together these used 50 vCPU-minutes and 9 s of an H100."]}}